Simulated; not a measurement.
{"formula": "LaScIrO6", "space_group": "P-31c", "property": "infrared spectrum", "method": {"name": "r²SCAN, from the harmonic vibrations at Γ and the Born charges, with those charges from Berry phases, and with the electronic permittivity in HSE06", "program": "dft", "known_error": "In our tests of r²SCAN on 200 measured infrared and Raman lines of 41 crystals, half of the frequencies were within 1.6% and nine in ten within 7%, soft ones worst, but no intensity was compared with a measurement; none of those tests was on a magnet."}, "notes": ["In our tests HSE06's electronic permittivity was 5% below the measured one in MnO, and 7 to 25% below PBEsol+U's in four oxides.", "By symmetry, the optical modes are 3A1g + 8Eg, seen in Raman spectra alone; 5A2u + 9Eu, seen in infrared spectra alone; and 4A1u + 5A2g, seen in neither.", "Only a few kinds of bond are examined in naming a mode's motion, so it may also stretch others.", "The magnetic order has less symmetry than the atoms, and the modes are averaged over its domains, so any splitting that it causes is left out.", "The lines are at their harmonic, transverse frequencies. Stability away from Γ wasn't calculated. Intensities are areas, averaged over directions and for a mole of the formula as it's written. A relative one has the largest as 100, and is null where symmetry forbids the line. Brackets give the direction of the field that is absorbed. Only the main shares of the kinetic energy are given.", "The values leave out spin–orbit coupling.", "The remaining notes are on the crystal's structure and ground state.", "With spin–orbit coupling a gap in r²SCAN is usually too narrow, so it needn't be nearer the real one than the gap without.", "The magnetic orders were compared without spin–orbit coupling, which is strong on Ir, and can change which is lowest.", "r²SCAN can choose the wrong magnetic order, or give one to a crystal that really has none."], "caution": "The crystal's structure or ground state is in some doubt; see the notes after the results.", "values": {"infrared_active_lines": 14, "strongest_line_cm-1": 402, "its_intensity_km_per_mol": 3084, "total_intensity_km_per_mol": 11824, "highest_polar_longitudinal_frequency_cm-1": 722, "lines": [{"frequency_cm-1": 78, "symmetry": "Eg", "relative_intensity": null, "raman_active": true, "kinetic_energy": "Ir 59%, O 28%"}, {"frequency_cm-1": 91, "symmetry": "Eu (⊥ c)", "relative_intensity": 3, "raman_active": false, "kinetic_energy": "La 98%"}, {"frequency_cm-1": 97, "symmetry": "A2g", "relative_intensity": null, "raman_active": false, "kinetic_energy": "Ir 73%, O 27%"}, {"frequency_cm-1": 99, "symmetry": "A2u (∥ c)", "relative_intensity": 6, "raman_active": false, "kinetic_energy": "La 46%, O 35%, Ir 16%"}, {"frequency_cm-1": 116, "symmetry": "Eu (⊥ c)", "relative_intensity": 17, "raman_active": false, "kinetic_energy": "La 69%, Ir 16%"}, {"frequency_cm-1": 153, "symmetry": "A2u (∥ c)", "relative_intensity": 7, "raman_active": false, "kinetic_energy": "Sc 70%"}, {"frequency_cm-1": 161, "symmetry": "A2g", "relative_intensity": null, "raman_active": false, "kinetic_energy": "Sc 86%"}, {"frequency_cm-1": 172, "symmetry": "A1u", "relative_intensity": null, "raman_active": false, "kinetic_energy": "La 97%"}, {"frequency_cm-1": 176, "symmetry": "Eu (⊥ c)", "relative_intensity": 0, "raman_active": false, "kinetic_energy": "O 92%"}, {"frequency_cm-1": 206, "symmetry": "Eg", "relative_intensity": null, "raman_active": true, "kinetic_energy": "O 90%"}, {"frequency_cm-1": 239, "symmetry": "A2u (∥ c)", "relative_intensity": 5, "raman_active": false, "kinetic_energy": "O 68%, Ir 17%"}, {"frequency_cm-1": 273, "symmetry": "A2g", "relative_intensity": null, "raman_active": false, "kinetic_energy": "O 84%"}, {"frequency_cm-1": 280, "symmetry": "Eu (⊥ c)", "relative_intensity": 61, "raman_active": false, "kinetic_energy": "O 63%, Sc 36%"}, {"frequency_cm-1": 289, "symmetry": "A1u", "relative_intensity": null, "raman_active": false, "kinetic_energy": "O 99%"}, {"frequency_cm-1": 290, "symmetry": "Eg", "relative_intensity": null, "raman_active": true, "kinetic_energy": "Sc 53%, O 46%"}, {"frequency_cm-1": 303, "symmetry": "Eu (⊥ c)", "relative_intensity": 0, "raman_active": false, "kinetic_energy": "Sc 37%, O 35%, Ir 27%"}, {"frequency_cm-1": 308, "symmetry": "Eg", "relative_intensity": null, "raman_active": true, "kinetic_energy": "O 56%, Ir 26%, Sc 18%"}, {"frequency_cm-1": 321, "symmetry": "A1g", "relative_intensity": null, "raman_active": true, "kinetic_energy": "O 100%"}, {"frequency_cm-1": 402, "symmetry": "Eu (⊥ c)", "relative_intensity": 100, "raman_active": false, "kinetic_energy": "O 90%"}, {"frequency_cm-1": 417, "symmetry": "Eg", "relative_intensity": null, "raman_active": true, "kinetic_energy": "O 93%"}, {"frequency_cm-1": 436, "symmetry": "A2u (∥ c)", "relative_intensity": 9, "raman_active": false, "kinetic_energy": "O 83%"}, {"frequency_cm-1": 443, "symmetry": "Eu (⊥ c)", "relative_intensity": 47, "raman_active": false, "kinetic_energy": "O 96%"}, {"frequency_cm-1": 444, "symmetry": "A2g", "relative_intensity": null, "raman_active": false, "kinetic_energy": "O 91%"}, {"frequency_cm-1": 447, "symmetry": "Eg", "relative_intensity": null, "raman_active": true, "kinetic_energy": "O 96%"}, {"frequency_cm-1": 543, "symmetry": "Eu (⊥ c)", "relative_intensity": 40, "raman_active": false, "kinetic_energy": "O 97%", "motion": "stretches Ir–O"}, {"frequency_cm-1": 559, "symmetry": "A2u (∥ c)", "relative_intensity": 63, "raman_active": false, "kinetic_energy": "O 83%", "motion": "stretches Ir–O"}, {"frequency_cm-1": 562, "symmetry": "Eu (⊥ c)", "relative_intensity": 25, "raman_active": false, "kinetic_energy": "O 93%", "motion": "stretches Ir–O"}, {"frequency_cm-1": 563, "symmetry": "Eg", "relative_intensity": null, "raman_active": true, "kinetic_energy": "O 97%", "motion": "stretches Ir–O"}, {"frequency_cm-1": 571, "symmetry": "A1u", "relative_intensity": null, "raman_active": false, "kinetic_energy": "O 99%"}, {"frequency_cm-1": 572, "symmetry": "A1g", "relative_intensity": null, "raman_active": true, "kinetic_energy": "O 100%"}, {"frequency_cm-1": 586, "symmetry": "Eg", "relative_intensity": null, "raman_active": true, "kinetic_energy": "O 93%", "motion": "stretches Ir–O"}, {"frequency_cm-1": 707, "symmetry": "A1u", "relative_intensity": null, "raman_active": false, "kinetic_energy": "O 99%", "motion": "stretches Ir–O"}, {"frequency_cm-1": 712, "symmetry": "A2g", "relative_intensity": null, "raman_active": false, "kinetic_energy": "O 86%", "motion": "stretches Ir–O"}, {"frequency_cm-1": 725, "symmetry": "A1g", "relative_intensity": null, "raman_active": true, "kinetic_energy": "O 100%", "motion": "stretches Ir–O"}]}, "structure": {"cell": {"a": 5.294, "c": 10.319}, "sites": [["La", "2b", 0, 0, 0], ["Sc", "2c", "1/3", "2/3", 0.25], ["Ir", "2d", "2/3", "1/3", 0.25], ["O", "12i", 0.0238, 0.3765, 0.6442]], "relaxed_in": "r²SCAN", "starting_structure": "a calculated one from the Alexandria database"}, "ground_state": {"method": "r²SCAN", "program": "dft", "energy_above_hull_meV_per_atom": 20, "magnetic_order": "antiferromagnetic", "kind_of_order_is_decided_in_this_method": false}, "notes_on_the_results": {"notes": ["The Born charges, as means over directions and each element's atoms, are 5.09 for La, 3.81 for Sc, 6.68 for Ir and −2.60 for O. A line's dipole needn't follow from the mean Born charges, since their principal values run from 1.24 to 5.10 for Sc and from −4.31 to −1.04 for O.", "The remaining notes are on the crystal's structure and ground state.", "The magnetic order is undecided, since the states that were compared may fill their orbitals differently.", "The ground state's band edges weren't searched for again with spin–orbit coupling, so its gap with that may be too wide.", "Without a U, the gap in r²SCAN of a compound with moments on an open d shell can be several times too narrow."]}, "run_times": {"this_property": ["r²SCAN finite-difference Γ-point phonons with their ground state (36 atoms, 54 k-points, spin-polarised): 32 min on 16 vCPUs (Intel Xeon).", "r²SCAN single point with Berry-phase polarisation, 28 runs (36 atoms, 112 k-points, spin-polarised): 60 s to 3.5 min each on 16 vCPUs, summing to 63 min.", "HSE06 single point (36 atoms, 16 k-points, spin-polarised): 62 s on 16 vCPUs (Intel Xeon).", "HSE06 DFPT permittivity and Born charges with their ground state (36 atoms, 16 k-points, further k-points of its own for the field's response, spin-polarised): 18 min on 32 vCPUs (Intel Xeon).", "Together these used 35 vCPU-hours."]}}